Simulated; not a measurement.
{"formula": "PrCu4Al8", "space_group": "I4/mmm", "property": "electron–phonon coupling and superconductivity", "method": {"name": "Harmonic phonons and their coupling to the electrons by linear response in r²SCAN, without spin–orbit coupling, and then the isotropic Eliashberg equations, with an assumed μ* of 0.13, the conventional value (arXiv:cond-mat/9604124), which we take at the phonons' root mean square energy", "program": "our DFT code", "known_error": "In our tests on 39 superconductors it gave 0.3 to 5.5 times the measured transition temperature, and typically 1.3 times, on 20 its λ was typically 1.5 times the value inferred from experiment, and a few metals that hardly superconduct, or don't, got transitions of up to 12 K, but no crystal in those tests has 4f moments."}, "notes": ["The mesh of phonons stands for a supercell 15 Å wide. The electrons' smearing of 0.4 eV, with which the phonons were calculated, can hide a weak charge-density wave. For the sums over the Fermi surface, the phonons and their coupling were interpolated onto a much denser mesh.", "The 4f moments of Pr, which would break the pairs and could remove any transition, are left out.", "A transition temperature of zero means that none was found down to 0.1 K.", "The remaining notes are on the crystal's structure and ground state.", "Pr is calculated as trivalent, with its 4f electrons held in the core, so their moment and levels are left out. Its PAW file is pslibrary's, regenerated with an added f projector that was set by agreement with VASP."], "caution": "Some of these results are doubtful; see the notes after them.", "values": {"electron_phonon_coupling_lambda": 0.25, "lambda_by_the_element_that_moves": {"Pr": 0.03, "Cu": 0.08, "Al": 0.14}, "three_lowest_branches_share_of_lambda_percent": 19, "most_strongly_coupled_share_of_the_zone_that_gives_half_of_lambda_percent": 47, "superconducting_temperature_without_4f_moments_K": 0.0, "superconducting_temperature_at_other_mu_star_without_4f_moments_K": {"0.10": 0, "0.16": 0}, "superconducting_temperature_anisotropic_without_4f_moments_K": 0.0, "sommerfeld_coefficient_with_phonon_enhancement_mJ_per_K2_per_mol_of_formula_units": 9.1, "states_of_both_spins_at_fermi_level_per_eV_per_atom": 0.24, "plasma_energy_eV": 4.5, "root_mean_square_fermi_speed_1e6_m_per_s": 0.71, "coupling_weighted_logarithmic_mean_phonon_energy_meV": 22, "coupling_weighted_root_mean_square_phonon_energy_meV": 27, "lambda_times_mean_square_phonon_energy_meV2": 180, "phonon_energy_below_which_half_of_lambda_lies_meV": 22, "highest_phonon_energy_meV": 46}, "structure": {"cell": {"a": 8.807, "c": 5.136}, "sites": [["Pr", "2a", 0, 0, 0], ["Cu", "8f", 0.25, 0.25, 0.25], ["Al", "8i", 0.3495, 0, 0], ["Al", "8j", 0.2774, 0.5, 0]], "relaxed_in": "r²SCAN", "starting_structure": "a calculated one from the Materials Project"}, "ground_state": {"method": "r²SCAN", "program": "our DFT code", "energy_above_hull_meV_per_atom": 1, "magnetic_order_without_4f_moments": "none"}, "notes_on_the_results": {"notes": ["With an eighth of the points on the mesh for the Fermi surface, λ comes out within 1%. The full mesh's density of states is within 3% of the converged one. The phonons' own mesh wasn't refined. The phonons were calculated directly at none of the wavevectors that would double the primitive cell, so an instability there could be missed."]}, "run_times": {"this_property": ["Our DFT code, r²SCAN single point, 2 runs (13 atoms): 8 s (45 k-points) and 25 s (500 k-points) on 4 vCPUs (Intel Xeon).", "Our DFT code, r²SCAN relaxation (13 atoms, 180 k-points, 2 steps): 12 s on 16 vCPUs (Intel Xeon).", "Our DFT code, r²SCAN DFPT electron–phonon coupling with its ground state, Boltzmann resistivity and Eliashberg equations (13 atoms, 6×6×6 k-mesh, 3×3×3 q-mesh, 16×16×16 fine k- and q-mesh): 51 min on 60 vCPUs (Intel Xeon).", "Together these used 51 vCPU-hours."]}}